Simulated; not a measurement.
{"formula": "Ba8Y4CuW3O24", "space_group": "I4/mmm", "property": "electronic permittivity and Born charges", "method": {"name": "HSE06 perturbation theory, with the ions held, on the structure from r²SCAN, in its magnetic order and averaged over that order's domains", "program": "dft", "known_error": "In our tests of HSE06 on 15 magnetic insulators, beside four in which it gave no value or didn't finish, the electronic permittivity was typically 6% from the measured one, and no crystal's mean error was much over 10%, except in two compounds of Eu, whose values were 20 and 51% too high."}, "notes": ["The indices and the reflectance, at normal incidence, hold well below the gap and above the vibrations, and the polarisability is by Clausius and Mossotti's relation. A single permittivity is a mean over directions, and the single index and the reflectance follow from the mean electronic permittivity. The principal indices are listed lowest first, and the birefringence is their spread.", "Tensors have x along a and y in the plane of a and b, and a Born tensor is that of the atom at its site's listed position, with a row for each direction of the field. An element's sites are numbered in the structure's order.", "The structure's stability wasn't tested in HSE06.", "The values leave out spin–orbit coupling.", "The remaining notes are on the crystal's structure and ground state.", "r²SCAN binds monovalent Cu in oxides too weakly against divalent Cu and the metal, by about 0.1 eV for each Cu atom in our test against measurement. So it makes Cu₂O unstable against CuO and Cu, though the real one is stable.", "r²SCAN can choose the wrong magnetic order, or give one to a crystal that really has none."], "caution": "Some of these results are doubtful; see the notes after them.", "structure": {"cell": {"a": 8.372, "c": 17.082}, "sites": [["Ba", "16m", 0.2319, 0.2319, 0.1183], ["Y", "4c", 0, 0.5, 0], ["Y", "4e", 0, 0, 0.2579], ["Cu", "2a", 0, 0, 0], ["W", "2b", 0, 0, 0.5], ["W", "4d", 0, 0.5, 0.25], ["O", "4e", 0, 0, 0.1352], ["O", "4e", 0, 0, 0.3888], ["O", "8g", 0, 0.5, 0.1355], ["O", "8i", 0.2424, 0, 0], ["O", "8j", 0.2692, 0.5, 0], ["O", "16n", 0, 0.2712, 0.2537]], "relaxed_in": "r²SCAN", "starting_structure": "a calculated one from the Materials Project"}, "values": {"electronic_permittivity": 4.24, "refractive_index": 2.06, "principal_refractive_indices": [2.047, 2.064, 2.064], "birefringence": 0.017, "reflectance_below_the_gap": 0.12, "electronic_polarisability_Å3_per_formula_unit": 74.2, "electronic_permittivity_tensor": [[4.26, 0, 0], [0, 4.26, 0], [0, 0, 4.19]], "born_charges_e": [{"site": "Ba", "mean": 2.75, "tensor": [[2.74, -0.02, -0.02], [-0.02, 2.74, -0.02], [-0.05, -0.05, 2.76]]}, {"site": "Y1", "mean": 4.54, "tensor": [[4.63, 0, 0], [0, 4.6, 0], [0, 0, 4.4]]}, {"site": "Y2", "mean": 4.76, "tensor": [[4.73, 0, 0], [0, 4.73, 0], [0, 0, 4.81]]}, {"site": "Cu", "mean": 2.07, "tensor": [[2.17, 0, 0], [0, 2.17, 0], [0, 0, 1.88]]}, {"site": "W1", "mean": 7.85, "tensor": [[7.89, 0, 0], [0, 7.89, 0], [0, 0, 7.76]]}, {"site": "W2", "mean": 7.61, "tensor": [[7.62, 0, 0], [0, 7.62, 0], [0, 0, 7.59]]}, {"site": "O1", "mean": -2.73, "tensor": [[-2.52, 0, 0], [0, -2.52, 0], [0, 0, -3.16]]}, {"site": "O2", "mean": -2.86, "tensor": [[-1.76, 0, 0], [0, -1.76, 0], [0, 0, -5.06]]}, {"site": "O3", "mean": -2.74, "tensor": [[-1.72, 0, 0], [0, -1.85, 0], [0, 0, -4.66]]}, {"site": "O4", "mean": -2.6, "tensor": [[-3.2, 0, 0], [0, -2.2, 0], [0, 0, -2.39]]}, {"site": "O5", "mean": -2.8, "tensor": [[-4.89, 0, 0], [0, -1.8, 0], [0, 0, -1.7]]}, {"site": "O6", "mean": -2.75, "tensor": [[-1.68, 0, 0], [0, -4.82, 0.06], [0, 0.03, -1.74]]}]}, "ground_state": {"method": "r²SCAN", "program": "dft", "energy_above_hull_meV_per_atom": 23, "magnetic_order": "antiferromagnetic"}, "notes_on_the_results": {"notes": ["Where the gap without exact exchange is narrow or closed, as it is here, HSE06's electronic permittivity can be far off.", "The remaining notes are on the crystal's structure and ground state.", "Without a U, the gap in r²SCAN of a compound with moments on an open d shell can be several times too narrow."]}, "run_times": {"this_property": ["HSE06 single point (80 atoms, 8 k-points, spin-polarised): 7.0 min on 16 vCPUs (Intel Xeon).", "HSE06 DFPT permittivity and Born charges with their ground state (80 atoms, 8 k-points, further k-points of its own for the field's response, spin-polarised): 78 min on 32 vCPUs (Intel Xeon).", "Together these used 43 vCPU-hours."]}}